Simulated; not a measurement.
{"formula": "Y2Rh3Zn", "space_group": "P6_3/mmc", "property": "relaxed structure and formation energy", "method": {"name": "r²SCAN", "program": "dft", "known_error": "On alloys and other crystals with few anions or none in our tests, it missed measured formation enthalpies by 0.05 eV per atom and volumes by 1.5% on average. Its competing phases and elements may have used any of our builds. Put on one zero, their energies agreed within 0.13 meV per atom in nine of ten, but about one magnetic run in fifty ended in another state."}, "notes": ["A learned potential took the relaxation's first steps, and DFT finished it. No distortion of lower symmetry was looked for, except any that an order of spins or orbitals brings, so the crystal may be unstable against one.", "The hull is built from a list of measured and predicted phases of these elements, in the same method. Most of those were relaxed by a learned potential and then loosely by DFT, which in a few left the potential's cell as it was.", "In our tests the cohesive energies of 22 transition metals missed by 0.4 eV per atom on average, and a compound carries its elements' errors in proportion.", "The states at the Fermi level are averaged over about 0.1 eV.", "The formation energy is relative to hcp Y (ferromagnetic in r²SCAN, unlike the real metal; the moments lower that metal by about 40 meV per Y atom), fcc Rh and hcp Zn."], "values": {"formation_energy_eV_per_atom": -0.748, "energy_above_hull_meV_per_atom": 21, "cohesive_energy_eV_per_atom": 5.09, "band_gap_eV": 0.0, "states_at_fermi_level_per_eV_per_atom": 0.79, "unenhanced_sommerfeld_coefficient_mJ_per_K2_per_mol_of_atoms": 1.86, "density_g_per_cm3": 8.65, "volume_Å3_per_atom": 17.66, "magnetic_order": "none", "dimensions_of_bonding": 3, "is_polar": false, "nearest_neighbours_Å": {"Rh–Zn": 2.57, "Y–Rh": 2.96}, "neighbours": {"Y": "9 Rh (3 at 2.96 and 6 at 3.16 Å), 4 Y (1 at 3.10 and 3 at 3.31 Å) and 3 Zn at 3.21 Å", "Rh": "2 Zn at 2.57 Å, 4 Rh (2 at 2.74 and 2 at 2.75 Å) and 6 Y (2 at 2.96 and 4 at 3.16 Å) [icosahedron]", "Zn": "6 Rh at 2.57 Å and 6 Y at 3.21 Å [icosahedron]"}, "lowest_mixture_of_other_formulas": [{"formula": "YRh2", "space_group": "Fd-3m", "share_of_atoms": 0.5, "formation_energy_eV_per_atom": -0.774, "structure_is_from": "the Materials Project"}, {"formula": "YRhZn", "space_group": "Pnma", "share_of_atoms": 0.5, "formation_energy_eV_per_atom": -0.753, "structure_is_from": "the Materials Project"}], "energy_above_that_mixture_meV_per_atom": 15}, "structure": {"cell": {"a": 5.499, "c": 8.091}, "sites": [["Y", "4f", "1/3", "2/3", 0.0584], ["Rh", "6h", 0.833, 0.666, 0.25], ["Zn", "2a", 0, 0, 0]], "relaxed_in": "r²SCAN", "before_relaxation": {"source": "a calculated one from the Alexandria database", "space_group": "P6_3/mmc", "cell": {"a": 5.545, "c": 8.156}, "sites": [["Y", "4f", "1/3", "2/3", 0.0588], ["Rh", "6h", 0.8321, 0.6642, 0.25], ["Zn", "2a", 0, 0, 0]]}}, "notes_on_the_results": {"notes": ["The crystal lies 21 meV per atom above another structure of this formula, one built by analogy with a form of Y₂Rh₃Pt, in space group R-3m. That structure has a formation energy of −0.770 eV per atom and 17.6 Å³ per atom, and is listed with 6 atoms in its primitive cell. On its own mesh of k-points, that structure's gap is zero in r²SCAN.", "No lower state came from starting with parallel or opposed spins."]}, "run_times": {"relaxation_and_ground_state": ["The learned potential PET-MAD, first guess at the structure, which DFT may not use (12 atoms): 10 s on 4 vCPUs (AMD EPYC).", "r²SCAN single point, 11 runs (12 atoms): from 10 s (240 k-points, light settings) to 34 s (245 k-points, spin-polarised, light settings) on 4 vCPUs (Intel Xeon), summing to 3.7 min.", "r²SCAN single point, 7 runs (spin-polarised, light settings): from 10 s (12 atoms, 245 k-points) to 23 s (24 atoms, 120 k-points) on 16 vCPUs, summing to 1.8 min.", "r²SCAN relaxation (12 atoms, 245 k-points, 6 steps): 27 s on 16 vCPUs (Intel Xeon).", "r²SCAN single point with band energies (12 atoms, 245 k-points, bands at 95 k-points): 9 s on 16 vCPUs (AMD EPYC).", "Together these used 53 vCPU-minutes."]}}